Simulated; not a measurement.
{"formula": "PbLa2I8", "space_group": "C2/m", "property": "one free layer's structure and bands, and the energy to peel it off the crystal", "method": {"name": "r²SCAN+rVV10, with HSE06 for the gap that is marked so", "program": "dft", "known_error": "In our tests its exfoliation energies lay within the wide scatter of measurements for three crystals and 35% under the one measurement for a fourth, the gaps of 11 monolayers were on average a fifth narrower than tunnelling spectra give on a substrate (which itself narrows them), and the ionisation energies of three dichalcogenides were within 0.15 eV of the usual values on a substrate, so that with the narrow gaps their affinities came out 0.4 to 0.6 eV too large, while wide-gap BN's ionisation energy was 1.5 eV too small. Those tests were all without HSE06."}, "notes": ["Here k is in the reciprocal vectors of the layer's cell.", "The layer's other figures leave out spin–orbit coupling.", "The shortest contact between the crystal's layers is I–I.", "The layer was relaxed with about 14 Å of vacuum between its images, keeping its symmetry, and wasn't tested for distortions or unstable vibrations. Its cell is converged to about 0.3% by its stress, with any steps made between relaxations in fixed cells.", "The space group and the ground state are the bulk crystal's, as are the sizes of the errors in the later notes, though their warnings about the method hold for the layer too.", "The remaining notes are on the crystal's structure and ground state.", "Without spin–orbit coupling, the gap in r²SCAN+rVV10 of a halide of Tl or Pb is typically about 10% too narrow.", "With spin–orbit coupling a gap in r²SCAN+rVV10 is usually too narrow, so it needn't be nearer the real one than the gap without."], "caution": "Some of these results are doubtful; see the notes after them.", "structure": {"free_layer": {"layer_group_in_its_standard_setting": "c2/m11", "cell": {"a": 4.449, "b": 14.458, "gamma": 98.85}, "columns": ["element", "x", "y", "height_Å"], "atoms": [["Pb", 0.0, 0.0, 0.0], ["La", 0.6607, 0.3215, -0.167], ["La", 0.3392, 0.6785, 0.167], ["I", 0.1646, 0.3293, -2.43], ["I", 0.5527, 0.1055, -1.742], ["I", 0.9025, 0.805, -1.594], ["I", 0.7739, 0.5477, -1.448], ["I", 0.2261, 0.4523, 1.448], ["I", 0.0975, 0.195, 1.594], ["I", 0.4473, 0.8945, 1.742], ["I", 0.8354, 0.6707, 2.43]], "relaxed_in": "r²SCAN+rVV10"}, "bulk_crystal": {"cell": {"a": 23.814, "b": 4.471, "c": 8.532, "beta": 92.77}, "sites": [["Pb", "2a", 0, 0, 0], ["La", "4i", 0.3408, 0, 0.6723], ["I", "4i", 0.1099, 0, 0.5469], ["I", "4i", 0.1361, 0, 0.0369], ["I", "4i", 0.2616, 0, 0.3131], ["I", "4i", 0.4838, 0, 0.7354]], "relaxed_in": "r²SCAN+rVV10", "starting_structure": "a calculated one from the Alexandria database"}}, "values": {"exfoliation_energy_meV_per_Å2": 11.4, "exfoliation_energy_meV_per_atom": 66, "layer_band_gap_eV": 2.38, "layer_gap_is_direct": null, "layer_least_direct_gap_eV": 2.4, "layer_least_direct_gap_at": "k = (0, 0.5)", "layer_band_gap_hse06_eV": 2.88, "layer_band_gap_with_spin_orbit_eV": 2.17, "layer_ionisation_energy_eV": 6.15, "layer_electron_affinity_eV": 3.77, "layer_magnetic_order": "none", "layer_thickness_between_outermost_nuclei_Å": 4.86, "layer_strain_when_freed_percent": {"least": -0.5, "greatest": -0.2}, "layer_spacing_in_the_crystal_Å": 7.09, "shortest_contact_between_layers_Å": 4.13}, "ground_state": {"method": "r²SCAN+rVV10", "program": "dft", "energy_above_hull_meV_per_atom": 28, "magnetic_order": "none"}, "notes_on_the_results": {"notes": ["The layer's gap comes out indirect, with its valence top at k = (0, 0.5) and its conduction bottom at Γ, but by under 0.1 eV, too little for the method to settle.", "In HSE06, by the DFT code, at the same positions and without spin–orbit coupling, the layer's gap is 2.88 eV, direct or nearly so. The crystal's gap in HSE06 is 2.74 eV.", "In the DFT code's r²SCAN+rVV10, the layer's gap is 2.17 eV with spin–orbit coupling and 2.38 eV without."]}, "run_times": {"this_property": ["r²SCAN+rVV10 single point, 8 runs (11 atoms): from 21 s (10 k-points, cell with vacuum) to 29 s (40 k-points) on 4 vCPUs (Intel Xeon), summing to 3.3 min.", "r²SCAN+rVV10 single point, 5 runs (11 atoms, 40 k-points): 7 to 12 s each on 16 vCPUs (Intel Xeon), summing to 46 s.", "r²SCAN+rVV10 relaxation in a fixed cell, 4 runs (11 atoms, 10 k-points, cell with vacuum): from 8 s (5 steps) to 18 s (6 steps) on 16 vCPUs, summing to 55 s.", "r²SCAN+rVV10 single point with band energies, 4 runs (11 atoms, 10 k-points, cell with vacuum): from 14 s (bands at 20 k-points) to 24 s (bands at 33 k-points) on 16 vCPUs, summing to 71 s.", "HSE06 single point with band energies (11 atoms, 5 k-points, bands at 1 k-point, cell with vacuum): 19 s on 32 vCPUs (Intel Xeon).", "HSE06 single point with band energies (11 atoms, 25 k-points, bands at 4 k-points): 46 s on 16 vCPUs (Intel Xeon).", "r²SCAN+rVV10+SOC single point with band energies, 2 runs (11 atoms, 10 k-points, cell with vacuum): 50 s (bands at 10 k-points) and 61 s (with a search for the band edges over many further k-points) on 16 vCPUs (Intel Xeon).", "Together these used 1.8 vCPU-hours."]}}